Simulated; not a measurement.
{"molecule": "RhF2", "what": "How rhodium difluoride ionises, takes up an electron and breaks into ions, in the gas", "formula": "F2Rh", "about": "Each species is calculated as one molecule in vacuum, in its lowest form found. Molecules are chosen to fill series, and some have never been made.", "series": ["The ions of MF2, in the gas", "The ions of RhFX, in the gas", "The ions of RhX2, in the gas", "The ions of RhH₂₋ₙFₙ, in the gas", "The ions of RhMe₂₋ₙFₙ, in the gas", "The ions of RhFₙ, in the gas", "The ions of RhF₂₋ₙClₙ, in the gas", "The ions of RhF₂₋ₙ(NH2)ₙ, in the gas", "The ions of RhF₂₋ₙ(OH)ₙ, in the gas", "Ions by the loss of F from MF2, in the gas", "Ions by the loss of F from RhFX, in the gas", "Ions by the loss of X from RhFX, in the gas", "Ions by the loss of X from RhX2, in the gas", "Ions by the loss of F from RhFₙ, in the gas"], "method": {"program": "PySCF 2.15.1, with density fitting. Our own code converges most of its orbitals, by direct minimisation, moves the atoms, and does some of its sums in a faster order.", "structures": "Relaxed in ωB97X-D3(BJ) and def2-TZVP (def2-SVP on C and H past 12 atoms), with core potentials beyond Kr, and with diffuse s and p functions for an anion. Differences of its forces gave the harmonic vibrations. Hirshfeld's charges and spins rest on spherical, spin-restricted Hartree–Fock atoms in their ground configurations, with fractional fillings.", "search": "A neutral's shapes, conformers and spins were searched with the learned potential OrbMol-v2, and then with DFT. Each ion was relaxed in its likely spins, first in def2-SVP, from the neutral's structure, from forms that the potential proposed and, with up to 8 atoms, from stretched and bent ones. It's the lowest form that any start reached, even if its bonds changed. Other isomers weren't searched for, and may lie lower.", "energies": "Differences of single points on those structures, with all electrons and scalar relativity (X2C), in x2c-TZVPPall with diffuse s, p and d functions (on H, x2c-TZVPall with a diffuse s). Each electronic state is the lowest found in ωB97X-D3(BJ), and the other methods start from it. Open shells are unrestricted, and so is a singlet where that was found to lower it. The main method is ωB97M-V, whose VV10 term is added after convergence, and B2GP-PLYP is a double hybrid. Each species has the spin that is lowest in ωB97M-V, unless all three other functionals put another lower. PBE0, and r²SCAN more so, tend to spread a hole or an extra electron too widely, which makes such ions too stable. An anion counts only if it holds its electron, in ωB97M-V and at its own structure, since the energy of one that doesn't depends on the basis.", "CCSD(T)": "On BHandHLYP's determinant of the same state, in x2c-QZVPPall with diffuse s to f functions (on H, x2c-TZVPPall with diffuse s and p). The empty orbitals are cut to the natural ones with fillings over about 10⁻⁴, and MP2 adds the rest. The valence is correlated, with the outer core of groups 1 to 12 and the filled d shell of groups 13 and 14. It isn't extrapolated to a complete basis.", "shared_terms": "Every method's value includes the same spin–orbit shift, from two-component X2C with Boettger's screening, in a split-valence basis, with 30% exact and 70% non-collinear Slater exchange, whose spin part is scaled where a transition metal's spin would otherwise change. In tests that scaling itself lowered a state by up to 0.14 eV (2% of an ionisation energy), and which states had it isn't recorded. The shift can also miss much of a degenerate level's lowering, which matters most in small radicals of heavy metals. Adiabatic values and thresholds are for 0 K, with the same unscaled zero-point energies. Vertical ones have none. An affinity is positive where the anion lies below the neutral.", "neutrals_whose_search_was_refined_in_PBE0-D3(BJ)_in_dft": ["RhF2", "RhF"]}, "checks_against_measurements": ["On 24 measured vertical ionisation energies of transition metals' compounds (d⁰ and d¹⁰ halides and oxides, metallocenes and two carbonyls), ωB97M-V is off by a mean of 0.22 eV (2.3%), which passes the limit of 5% that was set beforehand, as do its trends. It had no case like this one, so this counts as unchecked.", "On 23 measured adiabatic ionisation energies of transition metals' compounds (small oxides, carbonyls, Cp compounds and three monofluorides), ωB97M-V is off by a mean of 0.22 eV (2.9%), which passes the limit of 5% that was set beforehand, as do its trends. It had no case like this one, so this counts as unchecked.", "On 36 measured adiabatic electron affinities of transition metals' compounds (mostly oxides and carbonyls, with only two halides), ωB97M-V is off by a mean of 0.20 eV (9.8%), which passes the limit of 12% that was set beforehand, as do its trends. It had no case like this one, so this counts as unchecked.", "On 14 measured vertical detachment energies (two thirds of them of metal halides' closed-shell anions), ωB97M-V is off by a mean of 0.13 eV (2.7%), but that is too few to judge. It gave no value for 1 more. Its mean signed error is -2.0%, and its largest is 0.22 eV. Its differences between related molecules are 17% off, and 5 of the 5 that are clearly not zero have the right sign. The other methods' mean errors are PBE0-D3(BJ) 11.1% on 14, r²SCAN-D4 15.0% on 14, B2GP-PLYP-D3(BJ) 5.4% on 14, CCSD(T) 1.2% on 14.", "On 16 measured thresholds of dissociative ionisation (of halomethanes, three hydrides and three carbonyls), ωB97M-V is off by a mean of 0.25 eV (2.1%), which passes the limit of 3% that was set beforehand, as do its trends. It had no case like this one, so this counts as unchecked.", "Vertical affinities and the other thresholds have no check of their own."], "check_of_the_search": "120 of these molecules, of up to 25 atoms, were drawn at random and calculated again from other starts, with twice the search. Of 63 main-group ones, 59 kept their ionisation energies and adiabatic affinity within 0.05 eV (about 0.5% of an ionisation energy), and in 1 a value changed by over 0.2 eV or only one search found the ion. Of 57 with a transition metal, 54 kept their ionisation energies and adiabatic affinity within 0.05 eV (about 0.5% of an ionisation energy), and in none a value changed by over 0.2 eV or only one search found the ion.", "check_in_a_second_code": "Psi4 1.11 repeated ωB97M-V's single points for 56 small molecules drawn at random, from its own first guess and with no search for the electronic state. Of 99 adiabatic ionisation energies and affinities, 88 agree within 0.02 eV (about 0.2% of an ionisation energy, or 1% of an affinity), and 9 differ by over 0.1 eV. In 8 of those Psi4's total energies are the higher, as they would be if it stopped in a higher state. The median difference is 0.3 meV. ", "doubts": ["Some of these results are doubtful; see the notes after them."], "ionisation": {"vertical_ionisation_energy": {"eV": {"ωB97M-V": 11.05, "PBE0-D3(BJ)": 10.96, "r²SCAN-D4": 10.67, "B2GP-PLYP-D3(BJ)": 10.99, "CCSD(T)": 11.04}, "agreement": "They agree on its sign, and span 0.38 eV (3% of ωB97M-V's).", "of_which_eV": {"spin–orbit": -0.03}}, "adiabatic_ionisation_energy": {"eV": {"ωB97M-V": 10.78, "PBE0-D3(BJ)": 10.69, "r²SCAN-D4": 10.5, "B2GP-PLYP-D3(BJ)": 10.76, "CCSD(T)": 10.82}, "agreement": "They agree on its sign, and span 0.32 eV (3% of ωB97M-V's).", "of_which_eV": {"zero-point": 0.02, "spin–orbit": -0.02}}, "the_ion's_relaxation_from_the_neutral's_structure_in_ωB97M-V_eV": -0.31, "the_orbital_that_is_emptied_in_ωB97M-V": {"percent_on": {"Rh 4d": 53, "Rh 5s": 23, "F 2p": 20, "beyond the free atoms' filled and partly filled shells": 4}, "rms_radius_Å": 1.3, "without_that_electron_it_is_a": "triplet"}}, "attachment": {"vertical_electron_affinity": {"eV": {"ωB97M-V": 2.32, "PBE0-D3(BJ)": 2.31, "r²SCAN-D4": 2.44, "B2GP-PLYP-D3(BJ)": 2.51, "CCSD(T)": 2.54}, "agreement": "They agree on its sign, and span 0.23 eV (10% of ωB97M-V's).", "of_which_eV": {"spin–orbit": 0.01}}, "adiabatic_electron_affinity": {"eV": {"ωB97M-V": 2.51, "PBE0-D3(BJ)": 2.42, "r²SCAN-D4": 2.56, "B2GP-PLYP-D3(BJ)": 2.64, "CCSD(T)": 2.66}, "agreement": "They agree on its sign, and span 0.24 eV (10% of ωB97M-V's).", "of_which_eV": {"zero-point": 0.02, "spin–orbit": 0.03}}, "anion's_vertical_detachment_energy": {"eV": {"ωB97M-V": 2.71, "PBE0-D3(BJ)": 2.67, "r²SCAN-D4": 2.74, "B2GP-PLYP-D3(BJ)": 2.87, "CCSD(T)": 2.89}, "agreement": "They agree on its sign, and span 0.22 eV (8% of ωB97M-V's).", "of_which_eV": {"spin–orbit": 0.02}}, "the_ion's_relaxation_from_the_neutral's_structure_in_ωB97M-V_eV": -0.15, "the_extra_electron's_orbital_in_the_relaxed_anion_in_ωB97M-V": {"percent_on": {"Rh 4d": 54, "Rh 5s": 37, "F 2p": 8}, "rms_radius_Å": 1.5, "without_that_electron_it_is_a": "quartet"}}, "breaking": {"a_threshold_is": "The least energy that an electron has to bring, for two parts at rest in their lowest forms. An ion can appear later than that, since no barrier or rate of breaking is calculated, and attachment happens only at the molecule's resonances, which aren't calculated either. A negative threshold means that the step gives out energy. To break a bond into neutrals or an ion pair, an electron usually has to excite the molecule first, which can take several eV more than the energy given. Only the breaks that are listed were calculated, and another, such as one within a ligand or the loss of H2 or HX, may need less.", "breaks": [{"parts": [{"species": "RhF", "name": "rhodium monofluoride", "spins": {"RhF": "triplet", "RhF⁺": "quartet", "RhF⁻": "quartet"}, "in_ωB97M-V_eV": {"adiabatic ionisation energy": 9.17, "adiabatic electron affinity": 1.08}}, {"species": "F", "name": "fluorine atom", "spins": {"F": "doublet", "F⁺": "triplet", "F⁻": "singlet"}, "in_ωB97M-V_eV": {"adiabatic ionisation energy": 17.43, "adiabatic electron affinity": 3.34}}], "thresholds": [{"bond dissociation energy at 0 K": "RhF2 → RhF + F", "eV": {"ωB97M-V": 4.31, "PBE0-D3(BJ)": 4.4, "r²SCAN-D4": 4.61, "B2GP-PLYP-D3(BJ)": 4.36, "CCSD(T)": 4.48}, "agreement": "They agree on its sign, and span 0.30 eV (7% of ωB97M-V's).", "of_which_eV": {"zero-point": -0.07, "spin–orbit": -0.07}}, {"dissociative ionisation": "e⁻ + RhF2 → RhF⁺ + F + 2 e⁻", "eV": {"ωB97M-V": 13.48, "PBE0-D3(BJ)": 13.46, "r²SCAN-D4": 13.62, "B2GP-PLYP-D3(BJ)": 13.53, "CCSD(T)": 13.59}, "agreement": "They agree on its sign, and span 0.16 eV (1% of ωB97M-V's).", "of_which_eV": {"zero-point": -0.06, "spin–orbit": -0.05}, "dissociation_energy_of_RhF2⁺_into_these_in_ωB97M-V_eV": 2.7}, {"dissociative ionisation": "e⁻ + RhF2 → RhF + F⁺ + 2 e⁻", "eV": {"ωB97M-V": 21.74, "PBE0-D3(BJ)": 21.83, "r²SCAN-D4": 22.14, "B2GP-PLYP-D3(BJ)": 21.73, "CCSD(T)": 21.81}, "agreement": "They agree on its sign, and span 0.41 eV (2% of ωB97M-V's).", "of_which_eV": {"zero-point": -0.07, "spin–orbit": -0.07}, "dissociation_energy_of_RhF2⁺_into_these_in_ωB97M-V_eV": 10.96}, {"dissociative attachment": "e⁻ + RhF2 → RhF⁻ + F", "eV": {"ωB97M-V": 3.23, "PBE0-D3(BJ)": 3.12, "r²SCAN-D4": 3.19, "B2GP-PLYP-D3(BJ)": 3.1, "CCSD(T)": 3.14}, "agreement": "They agree on its sign, and span 0.13 eV (4% of ωB97M-V's).", "of_which_eV": {"zero-point": -0.07, "spin–orbit": -0.06}, "dissociation_energy_of_RhF2⁻_into_these_in_ωB97M-V_eV": 5.74}, {"dissociative attachment": "e⁻ + RhF2 → RhF + F⁻", "eV": {"ωB97M-V": 0.98, "PBE0-D3(BJ)": 1.18, "r²SCAN-D4": 1.33, "B2GP-PLYP-D3(BJ)": 1.01, "CCSD(T)": 1.14}, "agreement": "They agree on its sign, and span 0.35 eV (36% of ωB97M-V's).", "of_which_eV": {"zero-point": -0.07, "spin–orbit": -0.07}, "dissociation_energy_of_RhF2⁻_into_these_in_ωB97M-V_eV": 3.48}, {"ion pair": "e⁻ + RhF2 → RhF⁺ + F⁻ + e⁻", "eV": {"ωB97M-V": 10.14, "PBE0-D3(BJ)": 10.24, "r²SCAN-D4": 10.33, "B2GP-PLYP-D3(BJ)": 10.18, "CCSD(T)": 10.25}, "agreement": "They agree on its sign, and span 0.19 eV (2% of ωB97M-V's).", "of_which_eV": {"zero-point": -0.06, "spin–orbit": -0.05}}]}], "notes": ["In ωB97M-V the lowest dissociative ionisation here is e⁻ + RhF2 → RhF⁺ + F + 2 e⁻, at 13.48 eV. It's the lowest in the other methods too.", "In ωB97M-V the lowest dissociative attachment here is e⁻ + RhF2 → RhF + F⁻, at 0.98 eV. It's the lowest in the other methods too."]}, "structures": [{"species": "RhF2", "spin": "quartet", "⟨S²⟩_in_ωB97M-V": 3.76, "spins_relaxed": ["doublet", "quartet"], "electronic_energies_of_other_low_spins_over_this_one_eV": {"doublet": {"ωB97M-V": 0.48, "PBE0-D3(BJ)": 0.4, "r²SCAN-D4": 0.23, "B2GP-PLYP-D3(BJ)": 0.49, "note": "This is a mixture of spins (⟨S²⟩ is 1.57 in ωB97M-V), so the pure doublet's gap may differ much."}}, "in_ωB97X-D3(BJ)": {"parts": [{"part": "Rh", "count": 1, "Hirshfeld_charge_e": 0.62, "Hirshfeld_spin": 2.5}, {"part": "F", "count": 2, "distances_Å": {"Rh–F": 1.848}, "Hirshfeld_charge_e": -0.31, "Hirshfeld_spin": 0.25}], "angles_degrees": {"F–Rh–F": [180]}, "zero_point_energy_eV": 0.099, "harmonic_wavenumbers_cm⁻¹": "143 143 616 690", "atoms_Å": "Rh 0.000 0.000 0.000; F 1.728 -0.160 0.635; F -1.728 0.160 -0.635"}}, {"species": "RhF2⁺", "spin": "triplet", "⟨S²⟩_in_ωB97M-V": 2.01, "spins_relaxed": ["singlet", "triplet", "quintet", "septet"], "electronic_energies_of_other_low_spins_over_this_one_eV": {"singlet": {"ωB97M-V": 0.35, "PBE0-D3(BJ)": 0.34, "r²SCAN-D4": 0.31, "B2GP-PLYP-D3(BJ)": 0.42, "note": "This is a mixture of spins (⟨S²⟩ is 1.00 in ωB97M-V), so the pure singlet's gap may differ much. It's probably about twice as large."}, "quintet": {"ωB97M-V": 0.59, "PBE0-D3(BJ)": 0.39, "r²SCAN-D4": 0.16, "B2GP-PLYP-D3(BJ)": 0.4}}, "starts_relaxed": {"by the learned potential": 64, "by DFT": 19}, "in_ωB97X-D3(BJ)": {"parts": [{"part": "Rh", "count": 1, "Hirshfeld_charge_e": 1.21, "Hirshfeld_spin": 1.39}, {"part": "F", "count": 2, "distances_Å": {"Rh–F": 1.755}, "Hirshfeld_charge_e": -0.1, "Hirshfeld_spin": 0.3}], "angles_degrees": {"F–Rh–F": [180]}, "zero_point_energy_eV": 0.123, "harmonic_wavenumbers_cm⁻¹": "188 188 784 824", "atoms_Å": "Rh 0.000 0.000 0.000; F 1.646 -0.164 0.585; F -1.647 0.161 -0.583"}}, {"species": "RhF2⁻", "spin": "triplet", "⟨S²⟩_in_ωB97M-V": 2.01, "spins_relaxed": ["singlet", "triplet", "quintet"], "electronic_energies_of_other_low_spins_over_this_one_eV": {"singlet": {"ωB97M-V": 0.43, "PBE0-D3(BJ)": 0.45, "r²SCAN-D4": 0.47, "B2GP-PLYP-D3(BJ)": 0.59, "note": "This is a mixture of spins (⟨S²⟩ is 1.00 in ωB97M-V), so the pure singlet's gap may differ much. It's probably about twice as large."}}, "starts_relaxed": {"by the learned potential": 36, "by DFT": 13}, "in_ωB97X-D3(BJ)": {"parts": [{"part": "Rh", "count": 1, "Hirshfeld_charge_e": -0.08, "Hirshfeld_spin": 1.78}, {"part": "F", "count": 2, "distances_Å": {"Rh–F": 1.951}, "Hirshfeld_charge_e": -0.46, "Hirshfeld_spin": 0.11}], "angles_degrees": {"F–Rh–F": [180]}, "zero_point_energy_eV": 0.077, "harmonic_wavenumbers_cm⁻¹": "133 135 430 543", "atoms_Å": "Rh 0.000 0.000 0.000; F 1.669 0.792 -0.628; F -1.669 -0.792 0.627"}}], "notes_on_the_results": {"doubts": ["In r²SCAN-D4, RhF slid away from the electronic state that it started in.", "The methods disagree on the spin of RhF⁻: the doublet is lower in ωB97M-V, by up to 0.05 eV. The relaxed RhF⁻ is taken as the quartet in every method.", "In r²SCAN-D4, RhF⁻ slid away from the electronic state that it started in."]}, "run_times": ["ωB97X-D3(BJ) relaxations of a neutral species, with its vibrations, and its single points in four functionals and with spin–orbit coupling, and its ions at that structure, its Hartree–Fock orbitals and its dipole in small fields, in PySCF, 3 runs (1 to 3 atoms): 14 to 468 s each on 4 vCPUs (AMD EPYC).", "CCSD(T) in a quadruple-zeta basis, in PySCF, 9 runs (2 to 3 atoms): 89 to 305 s each on 8 vCPUs (AMD EPYC).", "search over the ions' shapes, conformers and spins, with the learned potential OrbMol-v2 (3 atoms): 28 s on 4 vCPUs (AMD EPYC).", "ωB97X-D3(BJ) relaxations of a cation, with its vibrations, and its single points in four functionals and with spin–orbit coupling, in PySCF, 3 runs (1 to 3 atoms): 10 to 245 s each on 4 vCPUs (AMD EPYC).", "ωB97X-D3(BJ) relaxations of an anion, with its vibrations, and its single points in four functionals and with spin–orbit coupling, in PySCF, 3 runs (1 to 3 atoms): 13 to 404 s each on 4 vCPUs (AMD EPYC).", "CCSD(T) in a quadruple-zeta basis, in PySCF, 3 runs (1 atoms): 7 to 8 s each on 4 vCPUs (AMD EPYC)."]}